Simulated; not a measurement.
{"formula": "Ag2Zn3F8", "space_group": "C2/m", "property": "point defect", "of": {"defect": "Al on Zn's site", "site": ["Zn", "2a", 0, 0, 0]}, "method": {"name": "HSE06 supercell at one k-point, with the atoms held where r²SCAN left them after a search in PBEsol, and corrected for its size", "program": "VASP 6.6.1, with our DFT code for the band gap and the permittivities, and pydefect 0.10.1 for the correction"}, "notes": ["Charges from +1 to −1 were calculated, in a supercell of 78 atoms whose images lie 10.6 Å apart. There, at one mean-value k-point, away from Γ, VASP relaxed twelve defect structures with PBEsol, and then, with r²SCAN, the best at each charge that the defect held. A relaxation stops, often at its first step in the second functional, once it is predicted to gain under 4 meV more in the first or 8 meV in the second, and that gain is counted. One that runs out of steps may have up to 50 meV left. The size correction (after Kumagai and Oba) uses a static permittivity of 6.9 to 8.3 by axis. Of two sites it is on the one that is lowest at a charge of +1, by 0.07 eV in PBEsol. Its other charges were started only there, and on another site its levels may differ.", "Only the nearest neighbours are listed, so longer bonds may be left out.", "The remaining notes are on the crystal's structure and ground state.", "r²SCAN puts Cu's and Ag's filled d levels too high, so such a compound's gap is typically 1 to 2 eV too narrow, and can close."], "caution": "Some of these results are doubtful; see the notes after them.", "structure": {"cell": {"a": 10.942, "b": 6.244, "c": 5.277, "beta": 92.03}, "sites": [["Ag", "4i", 0.2786, 0, 0.9839], ["Zn", "2a", 0, 0, 0], ["Zn", "4h", 0, 0.2585, 0.5], ["F", "4i", 0.0974, 0, 0.6749], ["F", "4i", 0.3969, 0, 0.3633], ["F", "8j", 0.0988, 0.223, 0.1886]], "relaxed_in": "r²SCAN", "starting_structure": "a calculated one from the Alexandria database"}, "values": {"host_band_gap_eV": 3.6, "stable_charges": [1, 0], "transition_levels": [{"charges": "+1/0", "above_valence_band_eV": 3.48, "below_conduction_band_eV": 0.12, "kind": "shallow donor"}]}, "ground_state": {"method": "r²SCAN", "program": "our DFT code", "energy_above_hull_meV_per_atom": 57, "magnetic_order": "none"}, "notes_on_the_results": {"notes": ["VASP then ran HSE06 on two of the defect's structures and on the perfect cell, with the atoms held. Those are the states that were stable in r²SCAN or might become so, and the hybrid hasn't tested any other charge. The valence-band top is the perfect cell's highest level, moved by r²SCAN's step from its k-point to the true top, and the gap of 3.6 eV is HSE06's by our DFT code.", "As the Fermi level rises through the gap, the defect's charge goes from +1 to 0. (+1/0) is shallow: no deeper state of its electron was found, and a hydrogen-like model with a calculated band mass of 0.5 free-electron masses binds it by roughly 0.12 eV. No negative state was found to be stable in the gap.", "Counting from the valence-band top, the study from r²SCAN's energies, in the same gap, has (+1/0) shallow, about 0.12 eV from the conduction-band bottom by a hydrogen-like model.", "At a charge of +1, it has 6 F at 1.81 to 1.85 Å, where Zn had 6 F at 2.01 to 2.05 Å.", "In HSE06 some of the charge is in a band at a charge of 0, so that state is left out.", "At a charge of −1 the extra electrons spread widely from each of the search's usual starting structures that settled in PBEsol, whose conduction band lies too low. So four distorted starting structures were relaxed again at a k-point where that band lies 0.91 eV higher. The lowest structure that kept those electrons localised was relaxed in r²SCAN at the usual k-point, but gave no such state there. A DX centre isn't ruled out.", "These further numbers aren't settled. A state at a charge of 0 isn't counted, since some of the charge is in a band. If it is counted, then by HSE06's own states, at +1 and 0, (+1/0) lies 0.02 eV inside the conduction band. The energy of so spread an electron depends on the cell. At its one k-point, the perfect crystal's lowest empty level lies 0.41 eV above the conduction-band bottom, and the electron gains up to 0.12 eV by exchange with itself.", "A shallow level's depth isn't the hybrid's own, since the model takes its mass and permittivity from the study in r²SCAN. HSE06 often makes so wide a gap too narrow, by a few tenths of an eV or, in the widest, by over 2 eV, so levels may lie further from one edge or both than is given, and one just inside the true gap may be missed."], "on_the_method": {"known_error": "Twenty donors' levels were 0.13 eV from measured ones on average, but the eight deeper than 0.1 eV were 0.3 off and the worst 1.2."}}, "run_times": {"this_property": ["Our DFT code, r²SCAN single point (13 atoms, 50 k-points): 7 s on 4 vCPUs (Intel Xeon).", "Our DFT code, HSE06 single point (13 atoms, 50 k-points): 31 s on 16 vCPUs (AMD EPYC).", "Our DFT code, r²SCAN single point with band energies (13 atoms, 135 k-points, bands at 4 k-points): 11 s on 4 vCPUs (Intel Xeon).", "Our DFT code, r²SCAN DFPT Γ-point phonons, permittivity and Born charges with their ground state (13 atoms, 90 k-points, further k-points of its own for the field's response): 63 s on 16 vCPUs (Intel Xeon).", "pydefect, finite-size charge corrections, 13 runs: 2 to 3 s each on 4 vCPUs (Intel Xeon), summing to 27 s.", "Its runs, timed or not, include those on the perfect crystal, and the semilocal search for the defect's structures."]}}